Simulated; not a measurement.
{"formula": "CsHoS2", "space_group": "P6_3/mmc", "property": "orbital make-up of the electronic states", "method": {"name": "r²SCAN+rVV10, with Löwdin's projections of the states", "program": "our DFT code", "known_error": "In our tests on 61 crystals, our DFT code and VASP agreed within 0.05 eV on a centre and 1 point on a share nine times in ten, but another choice of orbitals often changes a share by 10 to 60% of itself, and typically moves a centre by 0.1 eV, or by 0.3 for an early metal's d and 0.7 for a metal's p."}, "notes": ["Our DFT code projects the states on free atoms' orbitals, made orthogonal by Löwdin's method, and our own script averages over energy, so counts and shares are approximate.", "A shell's centre is the mean energy of the middle 80% of its filled states, over all its element's atoms, and its marks are the means around their 10% and 90% points. Its count includes its share of the bonds, so a formally empty shell has one too.", "Energies are from the valence-band top, and states are counted down to −17 eV. A shell may have gaps between its marks, so its centre is a mean and needn't be a level. Weight in a distant band can pull a mark far out, and the centre too.", "The shares of the highest filled and the lowest empty state are means over any states that are degenerate with them. Those within 0.3 eV can differ, since a flatter band nearby can outweigh that state.", "The rest of the states lies in shells that aren't named, such as most elements' outer s, or in no orbital, as between the atoms. Most metals' empty p shells aren't projected on, so their neighbours' counts and shares take in part of that weight.", "The empty d shell of Cs isn't projected on, so the other atoms' shares take in part of that weight.", "The d shell of Ho is wide enough to take in part of the neighbours' states, so its weight in the filled states can be too high.", "These states are calculated without spin–orbit coupling, which would split Cs 5p.", "The remaining notes are on the crystal's structure and ground state.", "Ho is calculated as trivalent, with its 4f electrons held in the core, so their moment and levels are left out. Its PAW file is pslibrary's, regenerated with an added f projector that was set by agreement with VASP.", "The gap in r²SCAN+rVV10 is usually too narrow, but the 4f levels that are left out, above all Pr's and Tb's, can really lie inside a wide gap, and make the real one narrower still."], "values": {"filled_shells": {"Cs 5p": {"electrons_per_atom": 5.9, "centre_eV": -7.97, "lower_mark_eV": -8.6, "upper_mark_eV": -7.6}, "Ho 5d": {"electrons_per_atom": 1.8, "centre_eV": null, "lower_mark_eV": null, "upper_mark_eV": -1.1}, "S 3p": {"electrons_per_atom": 4.9, "centre_eV": -1.39, "lower_mark_eV": -2.5, "upper_mark_eV": -0.4}}, "shares_within_0.3_eV_of_the_valence_band_top_percent": {"S 3p": 94, "Ho 5d": 2, "the rest": 4}, "shares_within_0.3_eV_of_the_conduction_band_bottom_percent": {"Ho 5d": 60, "S 3p": 5, "the rest": 35}, "shares_of_the_highest_filled_state_percent": {"S 3p": 98, "the rest": 2}, "shares_of_the_lowest_empty_state_percent": {"Ho 5d": 60, "S 3p": 4, "the rest": 36}}, "structure": {"cell": {"a": 4.032, "c": 15.997}, "sites": [["Cs", "2c", "1/3", "2/3", 0.25], ["Ho", "2a", 0, 0, 0], ["S", "4f", "1/3", "2/3", 0.5913]], "relaxed_in": "r²SCAN+rVV10", "starting_structure": "a calculated one from the Materials Project"}, "ground_state": {"method": "r²SCAN+rVV10", "program": "our DFT code", "energy_above_hull_meV_per_atom": 0, "magnetic_order_without_4f_moments": "none"}, "notes_on_the_results": {"notes": ["Part of Ho 5d lies far down, among the s bands, which pull its lower mark down to −11.2 eV, and can pull its centre too, which comes out at −2.90 eV, so neither is given as a value.", "The highest energy at which Cs 5p holds most of the states is −7.43 eV, and the next band begins 4.25 eV above that."]}, "run_times": {"this_property": ["Our DFT code, r²SCAN+rVV10 single point with density of states (8 atoms, 147 k-points, 1,024-point k-mesh for the density of states): 13 s on 16 vCPUs (Intel Xeon)."]}}